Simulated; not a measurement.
{"formula": "NbAuZn4", "space_group": "P6/mmm", "property": "electric field gradients and quadrupole couplings", "method": {"name": "r²SCAN", "program": "dft", "known_error": "These runs use's own PAW data, which differ from the ground state's."}, "notes": ["The gradients are for atoms at rest. Vzz is the tensor's principal value of largest size. A coupling is the size of eQVzz/h, for the isotope's tabulated quadrupole moment Q (Stone, IAEA, INDC(NDS)-0833, 2021).", "Spin–orbit coupling is left out, which can move the gradients at and beside Au. In our tests it moved some heavy elements' by next to nothing, and Bi's in Bi₂Se₃ by over half."], "caution": "Some of these results are doubtful; see the notes after them.", "values": {"sites": {"Nb": {"Vzz_1e21_V_per_m2": -9.4, "asymmetry": 0.0, "isotope": "93Nb", "quadrupole_coupling_size_MHz": 72.7, "highest_NQR_line_MHz": 12.1}, "Au": {"Vzz_1e21_V_per_m2": -27.5, "asymmetry": 0.0, "Vzz_axis": "along c (towards a neighbouring Nb)", "isotope": "197Au", "quadrupole_coupling_size_MHz": 363, "highest_NQR_line_MHz": 182}, "Zn": {"Vzz_1e21_V_per_m2": 6.01, "asymmetry": 0.0, "isotope": "67Zn", "quadrupole_coupling_size_MHz": 17.7, "highest_NQR_line_MHz": 5.32}}}, "structure": {"cell": {"a": 4.219, "c": 5.928}, "sites": [["Nb", "1a", 0, 0, 0], ["Au", "1b", 0, 0, 0.5], ["Zn", "4h", "1/3", "2/3", 0.2424]], "relaxed_in": "r²SCAN", "starting_structure": "a calculated one from the Alexandria database"}, "ground_state": {"method": "r²SCAN", "program": "dft", "energy_above_hull_meV_per_atom": 88, "magnetic_order": "none"}, "notes_on_the_results": {"notes": ["By Löwdin's projections in the DFT code, Au's d orbitals hold 9.74 electrons, and dxy + dx²−y² − (dxz + dyz)/2 − dz² is +0.05, with z along the axis of Vzz. These counts move charge from anions to cations, so they compare only between sites with like neighbours, and to about 0.03 electron. A positive imbalance makes Vzz more positive, but uneven p orbitals, which aren't counted, often outweigh it.", "The gradient at Au is less sure than the known error says. Those of linear gold(I) were 11 to 38% too small, and those of square-planar gold(III) up to 1.9 mm/s off, most of all where the measured one is near zero.", "At Nb and Zn, a coarser mesh of k-points may change the gradient by up to a quarter, or by 0.04 × 10²¹ V/m² where it is small."]}, "run_times": {"this_property": ["r²SCAN single point with electric field gradients (6 atoms, 5,054 k-points): 19 s on 4 vCPUs (Intel Xeon).", "r²SCAN single point with electric field gradients on a coarser k-mesh as a check (6 atoms, 2,475 k-points): 29 s on 4 vCPUs (Intel Xeon).", "r²SCAN single point (6 atoms, 1,296 k-points): 20 s on 4 vCPUs (Intel Xeon).", "Together these used 4.5 vCPU-minutes."]}}